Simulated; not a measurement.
{"formula": "AgVOF4", "space_group": "P2_1/c", "property": "large polarons", "method": {"name": "r²SCAN, by Fröhlich's model and Feynman's solution of it, from the band masses, the Born charges and the vibrations at Γ", "program": "dft", "known_error": "In our tests on six simple semiconductors and halides, the electrons' coupling lay within 20% of the value that follows from measurements in five (listed by Devreese, arXiv:cond-mat/0004497) and was half of it in CuCl (whose measured phonon we took from memory), and holes, edges of d or f bands and compounds of Pb, Bi or Po weren't tested."}, "notes": ["Masses are in electron masses, at the polar phonons' energy from each band edge, and α is the Fröhlich coupling. The model leaves out short-range forces, which can trap a carrier whatever its α.", "Here k is in the reciprocal vectors of the cell that is given.", "The remaining notes are on the crystal's structure and ground state.", "r²SCAN puts Cu's and Ag's filled d levels too high, so such a compound's gap is typically 1 to 2 eV too narrow, and can close."], "caution": "The crystal's structure or ground state is in some doubt; see the notes after the results.", "values": {"electron_frohlich_coupling": null, "electron_polaron_binding_meV": null, "electron_polaron_mass_m_e": null, "hole_frohlich_coupling": 11.4, "hole_polaron_binding_meV": null, "hole_polaron_mass_m_e": null, "mean_longitudinal_polar_phonon_meV": 32}, "structure": {"cell": {"a": 5.439, "b": 4.912, "c": 13.811, "beta": 98.48}, "sites": [["Ag", "4e", 0.1739, -0.0317, 0.4159], ["V", "4e", 0.3412, -0.0018, 0.1419], ["O", "4e", 0.1693, 0.7036, 0.5712], ["F", "4e", 0.1163, 0.2126, 0.1878], ["F", "4e", 0.3894, 0.2217, 0.5599], ["F", "4e", 0.3507, 0.1094, 0.8717], ["F", "4e", 0.3809, 0.6748, 0.7592]], "relaxed_in": "r²SCAN", "starting_structure": "a calculated one from the Materials Project"}, "ground_state": {"method": "r²SCAN", "program": "dft", "energy_above_hull_meV_per_atom": 0, "magnetic_order": "none"}, "notes_on_the_results": {"notes": ["ε∞ is 3.58 and ε₀ is 8.20, and 1/ε∞ − 1/ε₀, as a mean over directions, is 0.157. The longitudinal polar modes that screen most lie between 10 and 88 meV. One mean stands for them only roughly.", "Electrons, at a point near k = (0.42, 0.39, 0.25): their bands are flat in some direction, so they have no mass, and the model doesn't apply.", "Holes, at the zone-boundary point k = (0.5, 0, 0): the conductivity mass is 5.1, and α uses ⟨√m⟩² = 9.3, over 2 bands. Summed over the polar modes, α is 11.40, and with a mean phonon of 32 meV the length √(ħ/2mω) is 3.6 Å. The polaron is bound by 527 meV, and its mass is 3300. With the band's anisotropy, the coupling is taken to add to the polaron's mass as α = 14.35 would in a round band. The bands' mixing, which is left out, would make the polaron heavier. By direction and band, the masses run from about 2.5 to 220 or more, so one mass stands for them only roughly. The polaron's binding and mass count as no value, since so strongly coupled a carrier may well trap itself and hop, which a large polaron's model doesn't describe.", "The remaining notes are on the crystal's structure and ground state.", "The crystal's relaxation moved far from the starting structure."]}, "run_times": {"this_property": ["r²SCAN DFPT Γ-point phonons, permittivity and Born charges with their ground state (28 atoms, 50 k-points, further k-points of its own for the field's response): 1.8 min on 16 vCPUs (AMD EPYC).", "r²SCAN single point with band energies, 4 runs (28 atoms, 32 k-points): from 5 s (bands at 15 k-points) to 27 s (bands at 393 k-points) on 16 vCPUs, summing to 58 s.", "r²SCAN single point with band energies (28 atoms, 32 k-points, bands at 1 k-point): 24 s on 4 vCPUs (Intel Xeon).", "Together these used 46 vCPU-minutes."]}}